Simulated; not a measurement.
{"formula": "SrPb2IrO6", "space_group": "P2_1/c", "property": "Mössbauer parameters", "of": {"nucleus": "193Ir"}, "method": {"name": "r²SCAN", "program": "dft", "known_error": "These runs use the DFT code's usual PAW data, as the ground state did."}, "notes": ["The hyperfine field rests on the calculated magnetic order, leaves out its orbital and dipolar parts, which can be as large, and isn't given as a value. It has hardly been tested at this nucleus, and may be several times off.", "Spin–orbit coupling is left out, which can move the gradients at and beside Pb and Ir. In our tests it moved some heavy elements' by next to nothing, and Bi's in Bi₂Se₃ by over half.", "The gradients are those of the magnetic state, whose order, uneven filling of the orbitals or slight distortion can give a site a gradient or an asymmetry that the structure's symmetry forbids.", "The gradient at Ir depends on how its open d shell is filled, which spin–orbit coupling, left out here, can change. In our tests on four salts of Fe with nearly degenerate d orbitals, the splittings were mostly 1.6 to 3 times too large.", "The remaining notes are on the crystal's structure and ground state.", "Without a U, r²SCAN can turn an insulating oxide or halide with moments into a metal.", "The magnetic orders were compared without spin–orbit coupling, which is strong on Ir, and can change which is lowest.", "r²SCAN can give a metal moments that are too large, or that the real one lacks, and can choose the wrong order."], "structure": {"cell": {"a": 5.606, "b": 6.361, "c": 10.078, "beta": 123.45}, "sites": [["Sr", "2a", 0, 0, 0], ["Pb", "4e", 0.2179, 0.0487, 0.7242], ["Ir", "2d", 0.5, 0, 0.5], ["O", "4e", 0.1836, 0.1591, 0.4811], ["O", "4e", 0.2506, 0.7408, 0.9256], ["O", "4e", 0.3772, 0.0709, 0.2839]], "relaxed_in": "r²SCAN", "starting_structure": "a calculated one from the Alexandria database"}, "values": {"sites": {"Ir": {"isomer_shift_mm_per_s": 0.56, "quadrupole_splitting_mm_per_s": -1.26, "Vzz_1e21_V_per_m2": -8.09, "asymmetry": 0.26, "Vzz_axis": "at 14° to its shortest bond (to O)", "contact_hyperfine_field_T": null}}}, "ground_state": {"method": "r²SCAN", "program": "dft", "energy_above_hull_meV_per_atom": 51, "magnetic_order": "antiferromagnetic"}, "notes_on_the_results": {"notes": ["The parameters are for atoms at rest. Velocities are for the γ ray of 73 keV. The splitting has the sign of eQVzz, for the ground level's tabulated quadrupole moment Q of +751 mb (Stone, IAEA, INDC(NDS)-0833, 2021).", "At Ir the calculation gives a contact hyperfine field of size 70.8 T.", "By Löwdin's projections in the DFT code, Ir's d orbitals hold 6.61 electrons, and dxy + dx²−y² − (dxz + dyz)/2 − dz² is +0.03, with z along the axis of Vzz. These counts move charge from anions to cations, so they compare only between sites with like neighbours, and to about 0.03 electron. A positive imbalance makes Vzz more positive, but uneven p orbitals, which aren't counted, often outweigh it.", "The isomer shift is against Ir metal, from the density at the nucleus by a straight line that is fitted to the measured shifts of 7 sites. So few sites make the known error itself unsure, and five of them are complex ions, which we calculated in salts of our own choice.", "The remaining notes are on the crystal's structure and ground state.", "Spin–orbit coupling takes the ground state's density of states at the Fermi level from 0.04 to 0.15 per eV per atom."]}, "run_times": {"this_property": ["r²SCAN single point with electric field gradients (20 atoms, 600 k-points, spin-polarised): 5.5 min on 16 vCPUs (Intel Xeon).", "r²SCAN single point with electric field gradients on a coarser k-mesh as a check (20 atoms, 288 k-points, spin-polarised): 68 s on 16 vCPUs (Intel Xeon).", "r²SCAN single point (20 atoms, 140 k-points, spin-polarised): 61 s on 16 vCPUs (Intel Xeon).", "Together these used 2.0 vCPU-hours."]}}